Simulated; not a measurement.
{"material": "amorphous Ti₅₃Nb₄₇ oxide", "family": "optical oxide films and glasses", "design": {"base": "Ti", "second": "Nb", "second_percent": 47, "third": null, "third_percent": 0, "fourth": null, "fourth_percent": 0}, "nominal_atomic_percent": {"Nb": 14.53, "O": 69.09, "Ti": 16.38}, "method": "One cell of this glass, which learned potentials quenched from the melt and DFT then relaxed. One cell's values scatter about the glass's. Springs kept the hot anions from pairing. So fast a quench leaves more disorder than a real glass has, and the composition may really crystallise or unmix. VASP then calculated the cells in r²SCAN+rVV10 at one k-point, without spin. A cell counts as relaxed if no force is over 0.15 eV/Å. A learned potential proposes how the ions follow a strain or a field, and directions in which it slides are pinned. That can leave one cell's modulus a fifth too high. The moduli are Voigt's averages, an upper bound. Neighbours are counted within 1.32 times the cation's usual distance to its three nearest anions, and their means are over the cations. The mean bond length averages each kind of bond's median. The formation energy is from the elements' crystals and molecules, whose runs had their own cutoff and k-meshes, with no correction. The electrons' responses are plain r²SCAN's. The spectrum is of independent electrons on a finer mesh, with the empty bands raised by HSE06's shift. Tauc's line is fitted where α is 30,000 to 200,000 per cm, and no gap is given where it ends well below the cells' lowest transitions. The index is at 633 nm, from ε∞ in a finite field, with that spectrum's dispersion.", "check_against_measurements": {"summary": "Against measurements on dense films and bulk glasses of oxides and oxynitrides, this method's mean error, and its root-mean-square error in a change, were: density 1% low and 5% (45 cases); Young's modulus 18% low and 21% (29 cases); index 1% high and 3% (34 cases); dielectric constant κ 3% low and 37% (76 cases); Tauc gap 13% low and 23% (31 cases, and 1 with no value). Over amorphous materials of all sorts, they were 1% high and 2% for 50 bond lengths, and 1% high and 13% for 53 coordination numbers. No formation energy or thermal conductivity was compared.", "properties": {"density": {"bar": "met", "least_change_taken_as_resolved": "12%"}, "Young's modulus": {"bar": "missed, with an error in a change of 21% (23% among films), against a bar of 11% and 64% for predicting no change", "least_change_taken_as_resolved": "26%"}, "refractive index": {"bar": "missed, with an error in a change of 4.1% among films, against a bar of 3.5% and 19% for predicting no change", "least_change_taken_as_resolved": "7%"}, "dielectric constant κ": {"bar": "missed, with an error in a change of 37% (45% among films), against a bar of 15% and 90% for predicting no change", "least_change_taken_as_resolved": "57%"}, "Tauc gap": {"bar": "missed, with an error in a change of 23%, against a bar of 9% and 39% for predicting no change", "least_change_taken_as_resolved": "26%"}, "mean bond length": {"bar": "missed, with an error in a change of 2.7% among films, against a bar of 2% and 22% for predicting no change", "least_change_taken_as_resolved": "4%"}, "mean coordination number": {"bar": "missed, with an error in a change of 13% (15% among films), against a bar of 10% and 69% for predicting no change", "least_change_taken_as_resolved": "17%"}}}, "atoms_in_the_cell": {"Nb": 14, "O": 67, "Ti": 16}, "density_g_per_cm3": 4.157, "youngs_modulus_gpa": 90.692, "mean_coordination": 5.6, "mean_bond_length_angstrom": 1.926, "formation_energy_ev_per_atom": -3.051, "bulk_modulus_gpa": 67.392, "shear_modulus_gpa": 35.546, "failures": [], "structure_from_the_learned_potential": {"cubic_cell_side_angstrom": 10.807, "positions_angstrom": {"Nb": [[1.235, 8.445, 0.847], [10.4, 3.905, 4.122], [8.53, 6.94, 4.863], [5.306, 1.067, 5.774], [0.5, 0.635, 1.762], [1.851, 9.13, 7.28], [9.551, 1.88, 8.015], [2.636, 3.689, 5.345], [6.861, 4.161, 6.811], [2.024, 3.157, 9.445], [8.034, 1.398, 0.185], [9.47, 9.342, 6.667], [6.696, 5.085, 2.091], [5.187, 5.067, 9.417]], "O": [[5.899, 8.679, 8.8], [10.018, 1.289, 0.647], [4.191, 0.448, 1.462], [8.084, 5.878, 3.122], [5.046, 10.024, 5.179], [1.744, 5.257, 9.242], [5.319, 1.371, 3.717], [4.099, 6.449, 8.784], [9.318, 7.468, 6.54], [3.044, 5.463, 5.742], [5.557, 8.139, 0.592], [10.186, 5.703, 10.698], [1.613, 8.784, 3.226], [8.896, 2.944, 9.914], [6.891, 9.512, 2.696], [9.745, 5.464, 8.365], [4.084, 3.634, 9.679], [7.089, 4.88, 8.875], [7.797, 1.316, 2.038], [10.022, 0.727, 6.564], [0.413, 2.401, 8.705], [10.781, 0.33, 3.669], [0.892, 2.57, 5.32], [6.434, 2.78, 5.598], [5.135, 4.507, 7.387], [1.626, 3.66, 0.367], [3.583, 3.32, 3.729], [2.853, 1.538, 9.86], [5.496, 6.261, 2.877], [8.582, 3.197, 7.225], [8.435, 7.598, 1.069], [1.949, 0.177, 6.791], [5.842, 0.72, 7.561], [10.404, 9.498, 1.816], [4.98, 10.637, 9.919], [7.372, 5.503, 5.779], [7.255, 0.504, 4.982], [3.118, 5.637, 1.834], [2.362, 3.836, 7.431], [3.803, 2.135, 5.958], [0.49, 8.021, 10.047], [1.434, 7.032, 7.557], [7.498, 10.294, 10.705], [8.962, 2.627, 4.184], [6.827, 7.75, 4.907], [2.691, 0.307, 4.138], [8.058, 4.982, 0.723], [9.915, 7.344, 3.534], [0.006, 9.34, 7.972], [6.321, 2.06, 10.642], [8.385, 0.755, 8.939], [1.641, 10.415, 0.733], [5.517, 5.466, 0.42], [7.797, 9.67, 7.364], [9.847, 5.247, 5.149], [6.549, 3.487, 2.903], [8.821, 9.201, 4.725], [10.152, 4.471, 2.384], [1.49, 4.42, 3.793], [0.561, 6.897, 1.631], [3.006, 9.143, 8.695], [2.903, 8.484, 5.839], [0.434, 9.478, 5.475], [4.151, 8.399, 3.025], [3.943, 2.866, 1.403], [3.081, 8.063, 0.444], [1.681, 1.978, 2.346]], "Ti": [[0.906, 0.655, 5.36], [4.445, 8.929, 9.89], [4.306, 7.107, 1.773], [6.785, 9.522, 4.466], [7.201, 8.84, 1.058], [10.618, 9.087, 3.612], [3.712, 1.495, 2.876], [2.491, 4.004, 2.076], [8.786, 4.739, 9.805], [3.144, 9.269, 4.217], [4.425, 1.597, 0.075], [6.653, 10.341, 8.738], [9.643, 6.18, 1.702], [2.754, 5.728, 7.581], [0.303, 6.351, 9.124], [7.339, 1.956, 3.723]]}}, "structure_relaxed_by_dft": {"cubic_cell_side_angstrom": 10.783, "positions_angstrom": {"Nb": [[1.241, 8.431, 0.854], [10.372, 3.865, 4.12], [8.528, 6.917, 4.869], [5.278, 1.07, 5.776], [0.501, 0.635, 1.767], [1.828, 9.12, 7.266], [9.526, 1.883, 7.981], [2.648, 3.713, 5.321], [6.823, 4.162, 6.8], [2.019, 3.163, 9.415], [8.027, 1.392, 0.177], [9.431, 9.34, 6.641], [6.687, 5.065, 2.101], [5.171, 5.091, 9.4]], "O": [[5.912, 8.636, 8.788], [10.001, 1.281, 0.641], [4.196, 0.442, 1.468], [8.062, 5.859, 3.132], [5.018, 9.997, 5.174], [1.747, 5.255, 9.223], [5.308, 1.357, 3.715], [4.083, 6.489, 8.778], [9.296, 7.445, 6.545], [3.06, 5.493, 5.708], [5.558, 8.119, 0.602], [10.164, 5.68, 10.673], [1.621, 8.762, 3.199], [8.885, 2.922, 9.882], [6.884, 9.48, 2.697], [9.721, 5.453, 8.334], [4.069, 3.657, 9.637], [7.059, 4.842, 8.851], [7.776, 1.292, 2.033], [9.993, 0.722, 6.525], [0.412, 2.405, 8.664], [10.756, 0.318, 3.67], [0.899, 2.575, 5.312], [6.407, 2.76, 5.604], [5.093, 4.553, 7.358], [1.602, 3.645, 0.36], [3.594, 3.336, 3.692], [2.858, 1.542, 9.823], [5.478, 6.239, 2.891], [8.557, 3.202, 7.202], [8.421, 7.555, 1.082], [1.953, 0.194, 6.78], [5.808, 0.716, 7.558], [10.38, 9.476, 1.811], [4.968, 10.586, 9.898], [7.366, 5.482, 5.757], [7.234, 0.482, 4.986], [3.097, 5.633, 1.828], [2.338, 3.862, 7.382], [3.781, 2.153, 5.937], [0.495, 8.013, 10.023], [1.428, 7.026, 7.537], [7.508, 10.264, 10.683], [8.946, 2.599, 4.183], [6.812, 7.722, 4.908], [2.683, 0.303, 4.127], [8.019, 4.939, 0.715], [9.913, 7.308, 3.533], [10.776, 9.342, 7.956], [6.309, 2.051, 10.601], [8.345, 0.756, 8.902], [1.655, 10.4, 0.743], [5.489, 5.484, 0.428], [7.757, 9.653, 7.323], [9.833, 5.213, 5.143], [6.534, 3.465, 2.915], [8.814, 9.168, 4.711], [10.128, 4.449, 2.38], [1.491, 4.42, 3.786], [0.575, 6.877, 1.624], [2.993, 9.125, 8.678], [2.895, 8.463, 5.83], [0.443, 9.447, 5.471], [4.168, 8.392, 3.019], [3.925, 2.853, 1.382], [3.084, 8.037, 0.447], [1.668, 1.994, 2.362]], "Ti": [[0.903, 0.669, 5.354], [4.438, 8.872, 9.855], [4.306, 7.075, 1.771], [6.747, 9.486, 4.47], [7.193, 8.814, 1.061], [10.611, 9.053, 3.609], [3.701, 1.501, 2.871], [2.46, 4.003, 2.077], [8.777, 4.724, 9.779], [3.153, 9.243, 4.211], [4.422, 1.587, 0.074], [6.633, 10.322, 8.733], [9.633, 6.156, 1.707], [2.767, 5.741, 7.547], [0.304, 6.346, 9.1], [7.313, 1.926, 3.71]]}}, "run_times": ["melt and quench on the learned potential PET-MAD-S 1.6 (with VASP's single points, to correct its pressure), 6 runs (97 atoms): 6,714 to 12,232 s each on 4 vCPUs (AMD EPYC).", "r²SCAN+rVV10 relaxation in VASP, 6 runs (97 atoms): 316 to 1,479 s each on 16 vCPUs (AMD EPYC, Intel Xeon).", "r²SCAN response to a field in VASP, 4 runs (97 atoms): 2,113 to 3,486 s each on 16 vCPUs (AMD EPYC).", "r²SCAN+rVV10 force constants in VASP, 4 runs (97 atoms): 880 to 1,146 s each on 16 vCPUs (AMD EPYC, Intel Xeon).", "r²SCAN+rVV10 elastic constants in VASP, 6 runs (97 atoms): 1,060 to 1,784 s each on 16 vCPUs (AMD EPYC, Intel Xeon).", "HSE06 levels in VASP, 4 runs (97 atoms): 226 to 366 s each on 16 vCPUs (AMD EPYC).", "r²SCAN optical spectrum in VASP, 4 runs (97 atoms): 661 to 990 s each on 16 vCPUs (AMD EPYC)."]}